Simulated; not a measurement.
{"material": "amorphous C₆₇B₂₈Si₅ at 2.778 g/cm³", "nominal_atomic_percent": {"B": 28.0, "C": 67.0, "Si": 5.0}, "how_its_cells_were_made": "Learned potentials (NEPs) cooled 6 melts of about 100 atoms (starting temperature 4200 to 4600 K) at 9.3 to 39 K/ps, at the stated density. Of several coolings of each, the amorphous one of lowest energy was annealed by the learned potential PET-MAD. The amorphous ones were 5 from NEP89. VASP, in r²SCAN+rVV10 without spin, then relaxed each glass's atoms at 0 K. Springs hindered gas molecules from forming while it was hot. The density is an input. So fast a quench leaves far more dangling bonds than a real film has, and the composition may really crystallise or unmix.", "remarks": ["Some of these results are doubtful; see the notes after them."], "cell": "Number 1 of 5. One cell's values scatter about the glass's.", "atoms_in_the_cell": {"B": 28, "C": 67, "Si": 5}, "structure": {"method": "A learned potential's quench, last relaxed in r²SCAN+rVV10 by our DFT code.", "cubic_cell_side_angstrom": 9.069, "positions_angstrom": {"B": [[0.89, 7.59, 7.35], [2.14, 5.28, 6.16], [2.97, 5.54, 1.88], [7.96, 0.42, 5.27], [4.11, 3.64, 0.63], [1.79, 2.36, 3.65], [8.72, 3.65, 5.72], [5.25, 8.67, 3.42], [3.83, 6.43, 7.34], [6.37, 4.13, 5.2], [5.31, 2.12, 1.88], [7.99, 7.54, 1.88], [6.72, 6.87, 4.68], [5.94, 6.0, 1.76], [8.69, 5.15, 5.08], [6.37, 1.36, 4.47], [3.77, 2.1, 3.32], [5.51, 6.4, 7.89], [4.47, 6.93, 3.84], [7.48, 4.12, 0.0], [0.16, 8.61, 0.1], [7.58, 6.01, 7.67], [4.46, 4.35, 2.72], [3.56, 8.45, 3.08], [6.2, 8.93, 6.89], [0.84, 3.86, 8.08], [8.62, 7.13, 5.39], [7.55, 2.43, 1.89]], "C": [[2.9, 6.7, 4.09], [5.23, 0.3, 8.17], [4.93, 6.06, 6.35], [3.97, 3.64, 5.89], [2.06, 7.84, 6.21], [3.38, 1.2, 6.65], [1.81, 2.97, 5.03], [7.22, 5.37, 4.52], [3.09, 7.81, 0.72], [6.54, 1.2, 1.84], [7.54, 8.33, 7.41], [0.85, 5.92, 3.38], [4.21, 5.93, 8.72], [7.4, 3.32, 3.15], [0.71, 6.26, 0.54], [0.34, 0.08, 2.95], [6.92, 1.04, 6.12], [2.6, 8.65, 1.84], [3.19, 7.83, 7.28], [0.31, 7.54, 1.22], [1.46, 5.12, 7.53], [4.97, 4.62, 8.86], [5.11, 4.57, 6.18], [0.09, 3.94, 0.36], [5.43, 2.57, 7.38], [5.1, 1.68, 8.47], [7.13, 4.43, 7.52], [2.07, 6.64, 5.3], [2.61, 8.17, 8.57], [4.88, 5.81, 2.81], [5.58, 4.09, 7.56], [6.3, 5.03, 0.59], [1.13, 8.45, 2.07], [0.66, 2.44, 5.8], [9.0, 5.21, 2.59], [8.38, 7.23, 6.92], [2.67, 3.97, 5.55], [6.7, 7.2, 1.12], [5.09, 0.43, 4.78], [1.36, 8.87, 8.34], [4.26, 2.38, 6.44], [1.11, 6.27, 8.25], [0.69, 6.27, 4.77], [5.11, 8.49, 5.86], [6.69, 0.39, 3.08], [7.39, 3.51, 6.36], [0.87, 1.08, 3.85], [3.16, 3.99, 1.78], [6.28, 2.94, 4.09], [7.91, 4.6, 3.33], [2.58, 2.71, 2.39], [7.98, 8.54, 3.1], [6.89, 2.22, 6.86], [0.18, 1.24, 5.08], [4.49, 2.17, 0.57], [7.79, 8.07, 4.54], [3.6, 6.48, 0.81], [5.03, 3.01, 3.21], [8.28, 2.8, 0.64], [3.9, 0.65, 3.95], [4.18, 8.96, 7.0], [0.66, 2.48, 7.34], [7.9, 0.02, 8.58], [6.75, 6.37, 8.9], [5.27, 7.07, 5.32], [2.2, 6.12, 3.05], [0.27, 5.08, 1.19]], "Si": [[6.36, 8.94, 0.55], [2.01, 1.44, 8.0], [2.35, 0.44, 5.22], [8.18, 1.81, 8.19], [2.78, 1.41, 1.12]]}}, "density": {"method": "It's an input.", "g_per_cm3": 2.78}, "pressure": {"method": "The static pressure at that density, in r²SCAN+rVV10 by our DFT code.", "known_error": "It was within 1.5 GPa of VASP's in 19 films. It depends on the quench, and isn't a prediction of a deposited film's stress.", "caution": "Some of these results are doubtful; see the notes after them.", "gpa": 12.2, "notes_on_the_results": {"caution": ["At this density the quenched network is strongly compressed, so the values below aren't those of a film that is free of stress."]}}, "thermal_conductivity": {"method": "Calculated by the harmonic theory of Allen and Feldman, in r²SCAN+rVV10 without spin, by our plane-wave PAW DFT code. That relaxed the cell's atoms again at its volume, to 0.003 eV/Å, and found its force constants by perturbation theory, at 500 eV and the k-point (¼, ¼, ¼). They were interpolated to 4×4×4 wavevectors. The long-ranged forces of the Born charges are left out in this cell, where the filled and empty levels at that k-point, which may be a defect's, lie within 0.5 eV, and the levels there are smeared by 0.05 eV. A mode's diffusivity sums its couplings to the others by the heat flux, and we gave that sum's delta function a Gaussian's standard deviation of 2.5 meV, which is four spacings of the lower half of the modes. The modes have Bose–Einstein statistics, and the structure is frozen at every temperature. Anharmonicity, the long free paths of sound waves, any electrons' heat and a film's interfaces are left out.", "known_error": "It failed its check, and can read far too low. For 17 films of silicon nitride, silicon and carbon at room temperature, it gave a median 0.7 of the measured value, and 0.4 to 1.0 for eight in ten. It told them apart no better than one constant does. Hydrogenated silicon came out at a third of the measured value, and a bulk diamond-like carbon at under a tenth. Three carbon films read 0.8 to 1.5 at room temperature, and 0.4 to 0.9 at 100 K.", "cautions": ["Some of these results are doubtful; see the notes after them."], "at_300_k_w_per_m_k": 1.77, "along_x_y_and_z_at_300_k_w_per_m_k": [1.55, 1.92, 1.84], "by_temperature_w_per_m_k": {"100 K": 0.438, "150 K": 0.818, "200 K": 1.18, "250 K": 1.51, "300 K": 1.77, "400 K": 2.16, "500 K": 2.41, "600 K": 2.57}, "notes_on_the_results": {"cautions": ["In this cell, halving or doubling the Gaussian changes the value at 100 K by 20%."]}}, "notes_on_the_results": {"remarks": ["1 of the 6 melts ended with crystallites or stacked layers, and is left out."]}, "run_times": ["r²SCAN+rVV10 relaxation, perturbation theory and Allen–Feldman sums in our DFT code (100 atoms): 269 s on 16 vCPUs (AMD EPYC)."]}